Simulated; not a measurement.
{"material": "α-In₂Se₃ (fourfold side up) on α-In₂Se₃ (fourfold side down), antiparallel, under a vertical pressure of 2 GPa", "series": ["α-In₂Se₃ (fourfold side up) on α-In₂Se₃ (fourfold side down), antiparallel: the vertical pressure changes"], "method": "Plane-wave PAW DFT in VASP, with static nuclei and a dipole correction, for a free-standing stack. It's relaxed in r²SCAN+rVV10 at 380 eV and 9×9 k-points, and again in each of rev-vdW-DF2, optB86b-vdW and LDA, on that method's own lattice. The lattice is the lone layer's. HSE06-D3(BJ) gives single points on the r²SCAN+rVV10 structures, at 350 eV and 6×6 k-points. Levels are generalised Kohn–Sham ones, on the mesh and the lines of symmetry, or for HSE06 on its mesh and at the main method's edges and valleys. Spin–orbit coupling is left out unless it's named, and starts with spin were tried in r²SCAN+rVV10. Each layer's type of structure is assumed, and it may never have been made in that form. The whole upper layer is shifted along the cell's long diagonal, and at each shift only its mean place in the plane is held. Each stacking keeps its symmetry, which in the hollows is threefold. Barriers and stresses are read from a Fourier series through those energies and slopes. The pressure is a constant force on the outermost atoms, whose work the energies include. Real bilayers switch by moving their walls, so the barrier gives no coercive field. The FFT grids are set by hand, so that compared runs share them, and VASP warns wherever one is under its accurate size.", "definitions": "In the eclipsed stacking the facing anions lie over each other, and the hollow ones are a third and two thirds of the cell's long diagonal from it. A stacking's letters are its planes' sites from the bottom, with capitals for the anions and a space between layers. Two layers are parallel if the sites run the same way from the first plane of each to its second. The binding energy is against the layers alone on the same lattice, per area of one interface, and a spacing is between the facing planes of atoms. The potential's step is the electrostatic potential in the vacuum above less that below, and so is positive where the dipole points up. An electron's vacuum level is that much higher below than above. The polarisation is the dipole per area, which is ε₀ times the step. The moved electrons are those that cross the middle of a gap as the layers are put together.", "known_errors": ["Against measurements, r²SCAN+rVV10's mean absolute error, as a share of their mean, is 16% for the steps of BN's and four dichalcogenides' parallel stacks of 2 to 6 layers (chiefly Wang et al., arXiv:2108.07659, and Cao et al., arXiv:2407.20303; 14 values, mostly too low; 18% in changes between like cases, with 13 of 16 the right way; mark met); 2.8% for a BN bilayer's steps up to 1.7 GPa (arXiv:2609.30491; 5 values, mostly too high; 13% in changes between like cases, with 10 of 10 the right way; mark met); 6% for the splittings at K between the layers of WSe₂ (2 values; 36% in changes between like cases, with 1 of 1 the right way; mark met); 7% for bilayers' shear modes (10 values, mostly too low; 29% in changes between like cases, with 4 of 4 the right way; mark met); 6% for their breathing modes (7 values, mostly too low; 48% in changes between like cases, with 5 of 5 the right way; mark met); 51% for a shear wall's width in WS₂ (Weston et al., arXiv:1911.12664, who don't define it; 1 value, too high; mark missed); 0.3% for hexagonal layers' lattice constants, against their bulk crystals' (11 values, mostly too high; 2.2% in changes between like cases, with 53 of 53 the right way; mark met); 1.6% for the distances between layers' middles, against their bulk crystals' (13 values, mostly too high; 3.4% in changes between like cases, with 67 of 67 the right way; mark met). The marks are our own, and were set beforehand.", "Barriers and binding energies weren't checked against measurements. In an early sample of these bilayers, the bridge's energy differs from the RPA's by 6% (40 cases, and 30% at worst) in r²SCAN+rVV10, and by 77% (40 cases, mostly above, and 124% at worst) in HSE06-D3(BJ). Neither the RPA nor HSE06-D3(BJ) has its own spacings, on which that energy depends steeply.", "The LDA has no long-range dispersion. Its binding energies in an early sample of bilayers differ from r²SCAN+rVV10's by 34% (144 cases, mostly below, and 50% at worst).", "In an early sample, Quantum ESPRESSO differs from VASP by 7% (47 cases, mostly below, and at worst −9.9 against +1.9 mV) in the step, and 11% (56 cases, mostly below, and 18% at worst) in the bridge's energy. Each such percentage is the sum of the differences' sizes over the sum of the values'. A later case can differ by more than the sample's worst.", "A Janus layer's own step differs between the codes through Quantum ESPRESSO's potentials, which were made for PBE. In one MoSSe layer its step is 11% under VASP's with PseudoDojo's and 5% over with SG15's, while harder potentials move VASP's by under 2%.", "Band edges and gaps weren't checked against measurements. These methods' gaps, HSE06's included, are usually under a free layer's quasiparticle gap.", "Sliding needn't be the easiest way out of a hollow, since a layer of this type can also change into its β form. "], "doubts": ["Some of these results are doubtful; see the notes after them."], "layers_from_the_bottom": [{"layer": "α-In₂Se₃ (fourfold side down)", "structure": "of α-In₂Se₃'s type", "r²SCAN+rVV10": {"own_lattice_constant_A": 4.028, "strain_percent": 0.0, "size_of_its_own_step_V": 1.364}}, {"layer": "α-In₂Se₃ (fourfold side up)", "structure": "of α-In₂Se₃'s type", "r²SCAN+rVV10": {"own_lattice_constant_A": 4.028, "strain_percent": 0.0, "size_of_its_own_step_V": 1.364}}], "symmetry": "The two hollow stackings are each other's mirror images, with the same energy and opposite dipoles. So only the first is listed, and the bridge and the eclipsed stacking have no vertical dipole.", "lattice_constant_A": {"r²SCAN+rVV10": 4.028, "rev-vdW-DF2": 4.057, "optB86b-vdW": 4.047, "LDA": 3.982}, "stackings": {"first hollow": {"sites": "AbBcA BaCcB", "spacing_A": {"r²SCAN+rVV10": 2.776, "rev-vdW-DF2": 2.646, "optB86b-vdW": 2.651, "LDA": 2.552}, "potential's_step_mV": {"r²SCAN+rVV10": 34.5, "rev-vdW-DF2": 50.1, "optB86b-vdW": 48.7, "LDA": 59.8, "HSE06-D3(BJ)": 28.3}, "upward_force_left_on_the_upper_layer_eV_per_A_per_cell": {"HSE06-D3(BJ)": -0.147}, "electrons_moved_up_1e12_per_cm2": {"r²SCAN+rVV10": [-1.37]}, "rise_of_the_mean_potential_at_the_atoms_between_the_layers_mV": {"r²SCAN+rVV10": 33.5, "rev-vdW-DF2": 50.6, "rev-vdW-DF2 with spin–orbit coupling": 51.2, "optB86b-vdW": 49.0, "LDA": 60.5, "HSE06": 26.3}, "shear_mode_of_rigid_layers_per_cm": {"r²SCAN+rVV10": 17.5, "rev-vdW-DF2": 18.0, "optB86b-vdW": 18.0, "LDA": 19.0}, "breathing_mode_of_rigid_layers_per_cm": {"r²SCAN+rVV10": 30.8, "rev-vdW-DF2": 31.4, "optB86b-vdW": 31.4, "LDA": 33.4}, "gap_eV": {"r²SCAN+rVV10": 0.875, "LDA": 0.31, "HSE06": 1.225}, "valence_and_conduction_edges_against_the_vacuum_above_eV": {"r²SCAN+rVV10": [-5.126, -4.252], "LDA": [-4.92, -4.609], "HSE06": [-5.338, -4.113]}, "their_places": {"r²SCAN+rVV10": ["0.42 of the way from Γ to K, with 51% and 49% on the layers from the bottom", "Γ, with 48% and 52% on the layers from the bottom"], "rev-vdW-DF2 with spin–orbit coupling": ["0.42 of the way from Γ to K, with 51% and 49% on the layers from the bottom", "Γ, with 48% and 52% on the layers from the bottom"], "HSE06": ["0.42 of the way from Γ to K, with 51% and 49% on the layers from the bottom", "Γ, with 49% and 51% on the layers from the bottom"]}}, "bridge": {"sites": "midway between the hollows", "energy_over_the_first_hollow_meV_per_cell": {"r²SCAN+rVV10": 45.07, "LDA": 48.62, "HSE06-D3(BJ)": 58.0}, "spacing_A": {"r²SCAN+rVV10": 2.901, "LDA": 2.68}, "upward_force_left_on_the_upper_layer_eV_per_A_per_cell": {"HSE06-D3(BJ)": -0.139}}, "eclipsed": {"sites": "AbBcA AcBbA", "energy_over_the_first_hollow_meV_per_cell": {"r²SCAN+rVV10": 237.3, "optB86b-vdW": 258.04, "LDA": 250.5, "HSE06-D3(BJ)": 303.68}, "spacing_A": {"r²SCAN+rVV10": 3.542, "rev-vdW-DF2": 3.469, "optB86b-vdW": 3.465, "LDA": 3.4}, "upward_force_left_on_the_upper_layer_eV_per_A_per_cell": {"HSE06-D3(BJ)": -0.117}}}, "sliding_between_the_hollows": {"change_in_the_step_from_the_first_to_the_second_mV": {"r²SCAN+rVV10": -69.0, "rev-vdW-DF2": -100.3, "optB86b-vdW": -97.4, "LDA": -119.6, "HSE06-D3(BJ)": -56.5}, "half_the_change_in_polarisation_pC_per_m": {"r²SCAN+rVV10": 0.306, "rev-vdW-DF2": 0.444, "optB86b-vdW": 0.431, "LDA": 0.529, "HSE06-D3(BJ)": 0.25}, "methods_agree_on_that_change's_sign": "yes"}, "r²SCAN+rVV10_along_the_long_diagonal": {"shift_from_the_eclipsed_stacking_A": [0.0, 2.325, 2.907, 3.488], "energy_meV_per_cell": [237.3, 0.0, 17.56, 45.07], "spacing_A": [3.542, 2.776, 2.798, 2.901], "potential's_step_mV": [0.0, 34.5, 83.6, 0.0]}, "r²SCAN+rVV10_structure_in_the_first_hollow": {"cell_A": [[3.4881, -2.0138, 0.0], [3.4881, 2.0138, 0.0], [0.0, 0.0, 31.0]], "fractional_positions": {"Se": "0.0000 0.0000 0.2400; 0.3333 0.3333 0.3598; 0.0000 0.0000 0.4552; 0.3333 0.3333 0.5447; 0.6667 0.6667 0.6402; 0.3333 0.3333 0.7600", "In": "0.3333 0.3333 0.2793; 0.6667 0.6667 0.4133; 0.0000 0.0000 0.5867; 0.6667 0.6667 0.7207"}}, "notes_on_the_results": {"doubts": ["A layer's own planes slip into another stacking at these shifts from the eclipsed one, with these energies a cell over the first hollow: in r²SCAN+rVV10 at 1.2 Å (−48 meV); in rev-vdW-DF2 at 1.2 Å (−71 meV) and 2.9 Å (−152 meV); in optB86b-vdW at 1.2 Å (−86 meV) and 2.9 Å (−182 meV); in LDA at 1.1 Å (−82 meV) and 2.9 Å (−184 meV). Holding its mean place shears it, which can set that off. Those points are left out below, and where one lies between the hollows no barrier, stress or wall is given. In the hollows the layers may keep their form only by symmetry.", "In r²SCAN+rVV10 a layer's own planes begin to slip between the hollows, and may give way between the sampled shifts, so no barrier, stress or wall is given."]}, "run_times": ["r²SCAN+rVV10 relaxation in VASP, 3 runs (5 atoms): 115 to 255 s each on 8 vCPUs (AMD EPYC, Intel Xeon).", "r²SCAN+rVV10 relaxation in VASP, 12 runs (5 to 10 atoms): 342 to 2,343 s each on 16 vCPUs (AMD EPYC, Intel Xeon).", "r²SCAN+rVV10 single point and bands in VASP (10 atoms): 561 s on 16 vCPUs (AMD EPYC).", "r²SCAN+rVV10 single points in VASP (10 atoms): 520 s on 16 vCPUs (Intel Xeon).", "rev-vdW-DF2 relaxation in VASP, 6 runs (5 to 10 atoms): 88 to 448 s each on 8 vCPUs (AMD EPYC, Intel Xeon).", "rev-vdW-DF2 relaxation in VASP, 6 runs (10 atoms): 663 to 1,906 s each on 16 vCPUs (AMD EPYC, Intel Xeon).", "rev-vdW-DF2 single point and bands in VASP (10 atoms): 170 s on 16 vCPUs (AMD EPYC).", "rev-vdW-DF2 single point and bands with spin–orbit coupling in VASP (10 atoms): 789 s on 32 vCPUs (AMD EPYC).", "rev-vdW-DF2 single points in VASP (10 atoms): 583 s on 8 vCPUs (AMD EPYC).", "optB86b-vdW relaxation in VASP, 6 runs (5 to 10 atoms): 81 to 547 s each on 8 vCPUs (AMD EPYC, Intel Xeon).", "optB86b-vdW relaxation in VASP, 6 runs (10 atoms): 792 to 1,852 s each on 16 vCPUs (AMD EPYC, Intel Xeon).", "optB86b-vdW single point and bands in VASP (10 atoms): 174 s on 16 vCPUs (AMD EPYC).", "optB86b-vdW single points in VASP (10 atoms): 933 s on 8 vCPUs (AMD EPYC).", "LDA relaxation in VASP, 6 runs (5 to 10 atoms): 32 to 278 s each on 8 vCPUs (AMD EPYC, Intel Xeon).", "LDA relaxation in VASP, 5 runs (10 atoms): 409 to 1,861 s each on 16 vCPUs (AMD EPYC, Intel Xeon).", "LDA single point and bands in VASP (10 atoms): 125 s on 16 vCPUs (AMD EPYC).", "LDA single points in VASP (10 atoms): 541 s on 8 vCPUs (AMD EPYC).", "HSE06-D3(BJ) single point in VASP, 3 runs (10 atoms): 807 to 1,355 s each on 32 vCPUs (AMD EPYC, Intel Xeon).", "r²SCAN+rVV10 single points with spin in VASP (10 atoms): 650 s on 16 vCPUs (AMD EPYC).", "r²SCAN+rVV10 single points of the layers, together and alone, in VASP (10 atoms): 429 s on 16 vCPUs (AMD EPYC)."]}